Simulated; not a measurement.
{"material": "amorphous Si₃₁B₂₆C₂₅H₁₈ at 1.835 g/cm³", "family": "covalent amorphous films", "design": {"base": "Si", "second": "H", "second_percent": 18, "third": "C", "third_percent": 25, "fourth": "B", "fourth_percent": 26, "packing": 77}, "nominal_atomic_percent": {"B": 26.0, "C": 25.0, "H": 18.0, "Si": 31.0}, "method": "One cell of this glass, which learned potentials quenched from the melt and DFT then relaxed. One cell's values scatter about the glass's. Springs hindered gas molecules from forming while it was hot, and where there is Si they also hinder any O from bonding to C or H. The density is an input. So fast a quench leaves far more dangling bonds than a real film has, and the composition may really crystallise or unmix. VASP then calculated the cells in r²SCAN+rVV10 at one k-point, without spin. A cell counts as relaxed if no force is over 0.15 eV/Å. A learned potential proposes how the ions follow a strain or a field, and directions in which it slides are pinned. That can leave one cell's modulus a fifth too high. The moduli are Voigt's averages, an upper bound. Neighbours are counted within 0.4 Å of the sum of their covalent radii but not across four-membered rings, and their means are over the atoms other than hydrogen. The mean bond length averages each kind of bond's median, and leaves out bonds to hydrogen. The formation energy is from the elements' crystals and molecules, whose runs had their own cutoff and k-meshes, with no correction. The electrons' responses are plain r²SCAN's. The spectrum is of independent electrons on a finer mesh, with the empty bands raised by HSE06's shift. The index is at 633 nm, from ε∞ in a finite field, with that spectrum's dispersion. A defect's absorption can pull a cell's index below √ε∞.", "check_against_measurements": {"summary": "Against measurements on deposited films, at their measured densities, this method's mean error, and its root-mean-square error in a change, were: Young's modulus 15% high and 31% (9 cases, and 4 with no value); index 31% high and 76% (10 cases, and 7 with no value); dielectric constant κ 4% low and 23% (13 cases, and 1 with no value). Over amorphous materials of all sorts, they were 1% high and 2% for 50 bond lengths, and 1% high and 13% for 53 coordination numbers. The index did no better than predicting no change. No formation energy or thermal conductivity was compared.", "properties": {"Young's modulus": {"bar": "missed, with an error in a change of 31%, against a bar of 22% and 143% for predicting no change", "least_change_taken_as_resolved": "37%"}, "dielectric constant κ": {"bar": "missed, with an error in a change of 23%, against a bar of 15% and 40% for predicting no change", "least_change_taken_as_resolved": "27%"}, "mean bond length": {"bar": "missed, with an error in a change of 2.7% among films, against a bar of 2% and 22% for predicting no change", "least_change_taken_as_resolved": "4%"}, "mean coordination number": {"bar": "missed, with an error in a change of 13% (15% among films), against a bar of 10% and 69% for predicting no change", "least_change_taken_as_resolved": "17%"}}, "failed": {"refractive index": "an error in a change of 76%, against a bar of 3.5% and 18% for predicting no change"}}, "atoms_in_the_cell": {"B": 30, "C": 28, "H": 20, "Si": 35}, "density_g_per_cm3": 1.835, "youngs_modulus_gpa": 91.352, "mean_coordination": 3.935, "mean_bond_length_angstrom": 1.929, "formation_energy_ev_per_atom": 0.263, "pressure_gpa": -3.167, "bulk_modulus_gpa": 49.427, "shear_modulus_gpa": 38.32, "electronic_dielectric_constant": 11.053, "hse06_gap_between_levels_at_gamma_ev": 0.718, "failures": [], "structure_from_the_learned_potential": {"cubic_cell_side_angstrom": 11.461, "positions_angstrom": {"B": [[7.533, 7.727, 4.033], [10.333, 5.703, 0.803], [10.47, 1.337, 10.274], [10.409, 1.355, 8.602], [11.149, 7.698, 9.123], [5.627, 4.387, 2.872], [10.45, 11.227, 9.528], [1.084, 0.75, 5.226], [1.12, 11.171, 1.955], [2.388, 9.207, 7.801], [2.422, 2.014, 4.864], [4.51, 0.947, 0.79], [2.735, 0.353, 8.345], [2.046, 2.649, 9.803], [2.302, 3.16, 6.325], [10.646, 6.139, 9.834], [1.146, 6.8, 3.84], [10.286, 8.223, 7.879], [9.568, 10.618, 7.341], [0.687, 8.38, 4.684], [0.064, 5.523, 3.047], [3.554, 0.188, 1.897], [2.737, 8.8, 10.843], [10.607, 7.937, 10.802], [0.586, 3.867, 3.418], [9.868, 6.633, 8.371], [1.509, 3.717, 4.961], [4.779, 6.894, 2.45], [1.397, 5.266, 4.306], [10.486, 9.56, 1.812]], "C": [[10.299, 2.088, 0.128], [9.29, 8.757, 2.457], [2.552, 8.086, 0.734], [7.189, 6.454, 3.147], [1.412, 3.264, 2.151], [5.6, 1.015, 11.15], [6.62, 3.102, 2.707], [5.969, 5.932, 2.764], [11.26, 10.674, 2.544], [11.105, 9.025, 0.389], [4.193, 1.542, 2.178], [5.628, 1.34, 8.107], [2.536, 10.771, 2.605], [9.337, 2.391, 8.014], [2.976, 1.425, 9.625], [1.448, 3.544, 10.907], [0.287, 5.924, 1.444], [3.548, 2.347, 6.048], [9.807, 6.626, 11.165], [8.909, 8.542, 3.749], [9.568, 9.09, 6.895], [1.156, 0.494, 0.59], [1.325, 8.144, 3.187], [10.76, 11.42, 7.94], [4.187, 4.165, 3.525], [4.712, 8.481, 2.686], [2.21, 10.155, 10.263], [2.429, 10.36, 8.789]], "H": [[8.647, 8.279, 1.711], [7.578, 3.291, 3.2], [8.042, 5.774, 3.013], [9.79, 3.042, 11.453], [4.943, 3.387, 9.893], [8.511, 1.879, 7.518], [5.221, 9.024, 1.873], [10.473, 5.877, 3.516], [6.842, 2.917, 1.652], [6.523, 1.517, 11.456], [9.673, 4.759, 1.143], [6.976, 3.959, 7.376], [6.302, 2.078, 7.669], [8.738, 6.598, 10.957], [5.857, 0.017, 10.777], [8.494, 11.154, 7.294], [8.942, 3.111, 8.733], [9.786, 1.485, 0.882], [6.227, 0.452, 8.329], [9.415, 10.655, 9.794]], "Si": [[0.404, 10.537, 10.927], [2.998, 2.758, 3.021], [10.414, 3.362, 6.809], [4.867, 3.243, 5.06], [4.096, 7.483, 5.525], [1.041, 3.063, 7.919], [5.094, 11.142, 4.938], [11.149, 11.097, 4.27], [2.728, 11.098, 4.463], [0.788, 4.768, 9.632], [5.683, 8.772, 4.298], [0.8, 7.755, 1.363], [0.545, 6.596, 5.833], [3.389, 5.836, 3.773], [6.278, 4.723, 6.306], [2.884, 8.938, 2.425], [0.645, 2.289, 0.681], [2.736, 0.311, 11.124], [8.176, 7.779, 7.535], [1.691, 4.705, 0.965], [2.806, 5.831, 8.878], [4.643, 6.013, 7.367], [10.162, 9.111, 5.077], [5.583, 1.669, 3.493], [2.317, 9.097, 5.793], [0.918, 0.545, 7.275], [1.355, 7.485, 7.974], [3.415, 6.413, 1.059], [9.95, 5.69, 6.549], [4.233, 0.849, 6.958], [11.275, 2.474, 4.774], [3.606, 8.036, 9.19], [5.572, 8.077, 7.891], [4.825, 1.923, 9.686], [7.839, 6.42, 5.65]]}}, "structure_relaxed_by_dft": {"cubic_cell_side_angstrom": 11.461, "positions_angstrom": {"B": [[7.517, 7.719, 4.007], [10.338, 5.694, 0.786], [10.552, 1.3, 10.235], [10.489, 1.34, 8.5], [11.139, 7.663, 9.13], [5.636, 4.354, 2.904], [10.483, 11.246, 9.462], [1.1, 0.643, 5.266], [1.093, 11.174, 1.966], [2.415, 9.194, 7.813], [2.5, 1.722, 4.839], [4.629, 1.087, 0.813], [2.756, 0.384, 8.4], [2.054, 2.689, 9.913], [2.196, 3.192, 6.421], [10.615, 6.109, 9.803], [0.907, 6.881, 3.836], [10.216, 8.222, 7.93], [9.632, 10.637, 7.028], [0.666, 8.428, 4.711], [0.023, 5.526, 3.05], [3.483, 0.272, 1.838], [2.73, 8.811, 10.871], [10.586, 7.947, 10.803], [0.628, 3.895, 3.484], [9.851, 6.599, 8.342], [1.4, 4.114, 5.281], [4.845, 6.889, 2.387], [1.388, 5.354, 4.236], [10.446, 9.583, 1.82]], "C": [[10.334, 2.113, 0.059], [9.238, 8.794, 2.429], [2.52, 8.071, 0.74], [7.21, 6.424, 3.147], [1.43, 3.264, 2.224], [5.662, 1.12, 11.145], [6.678, 3.091, 2.835], [5.972, 5.881, 2.774], [11.226, 10.705, 2.547], [11.076, 9.062, 0.373], [4.324, 1.477, 2.21], [5.59, 1.414, 8.112], [2.53, 10.773, 2.545], [9.329, 2.278, 7.917], [2.982, 1.455, 9.69], [1.507, 3.584, 11.01], [0.272, 5.94, 1.441], [3.427, 2.35, 6.04], [9.792, 6.609, 11.145], [8.881, 8.545, 3.734], [9.507, 9.07, 6.893], [1.144, 0.521, 0.614], [1.288, 8.188, 3.199], [10.771, 11.313, 7.891], [4.171, 4.118, 3.513], [4.728, 8.488, 2.654], [2.202, 10.164, 10.275], [2.44, 10.381, 8.796]], "H": [[8.56, 8.356, 1.683], [7.597, 3.328, 3.39], [8.092, 5.785, 2.967], [9.817, 3.062, 11.341], [4.923, 3.484, 9.901], [8.531, 1.73, 7.411], [5.224, 9.068, 1.852], [10.376, 5.652, 3.533], [6.995, 2.892, 1.803], [6.602, 1.615, 11.408], [9.691, 4.733, 1.123], [6.911, 3.998, 7.424], [6.254, 2.152, 7.659], [8.715, 6.574, 10.971], [5.883, 0.116, 10.757], [8.746, 11.307, 6.568], [8.888, 2.964, 8.653], [9.772, 1.516, 0.797], [6.195, 0.524, 8.333], [9.366, 10.869, 9.773]], "Si": [[0.398, 10.577, 10.941], [3.008, 2.657, 3.065], [10.418, 3.351, 6.812], [4.799, 3.21, 5.078], [3.994, 7.392, 5.376], [0.941, 2.924, 8.041], [5.1, 11.127, 4.975], [11.133, 11.024, 4.299], [2.763, 11.023, 4.42], [0.819, 4.734, 9.669], [5.656, 8.732, 4.317], [0.76, 7.798, 1.371], [0.544, 6.556, 5.856], [3.34, 5.794, 3.672], [6.213, 4.691, 6.302], [2.872, 8.91, 2.418], [0.648, 2.316, 0.737], [2.735, 0.298, 11.167], [8.163, 7.716, 7.459], [1.717, 4.73, 1.05], [2.816, 5.844, 8.877], [4.579, 6.065, 7.26], [10.116, 9.071, 5.067], [5.664, 1.638, 3.608], [2.33, 9.079, 5.786], [0.962, 0.398, 7.287], [1.357, 7.469, 7.978], [3.418, 6.402, 1.064], [9.91, 5.636, 6.515], [4.188, 0.881, 6.973], [0.056, 2.492, 4.879], [3.639, 8.031, 9.258], [5.708, 7.921, 8.135], [4.82, 2.012, 9.697], [7.791, 6.34, 5.601]]}}, "run_times": ["melt and quenches on learned NEPs in LAMMPS, and an anneal on PET-MAD-S 1.6, 6 runs (113 to 115 atoms): 3,670 to 6,184 s each on 4 vCPUs (AMD EPYC, Intel Xeon).", "r²SCAN+rVV10 relaxation in VASP, 6 runs (113 to 115 atoms): 472 to 877 s each on 16 vCPUs (AMD EPYC, Intel Xeon).", "r²SCAN response to a field in VASP, 2 runs (113 to 115 atoms): 579 to 883 s each on 16 vCPUs (Intel Xeon).", "r²SCAN+rVV10 force constants in VASP (113 atoms): 891 s on 16 vCPUs (Intel Xeon).", "r²SCAN+rVV10 elastic constants in VASP, 6 runs (113 to 115 atoms): 620 to 1,086 s each on 16 vCPUs (AMD EPYC, Intel Xeon).", "HSE06 levels in VASP, 4 runs (113 to 115 atoms): 99 to 121 s each on 16 vCPUs (AMD EPYC, Intel Xeon).", "r²SCAN optical spectrum in VASP, 4 runs (113 to 115 atoms): 320 to 535 s each on 16 vCPUs (AMD EPYC, Intel Xeon).", "r²SCAN response to a field in VASP, with no result, 2 runs: 61 to 75 s each on 16 vCPUs (AMD EPYC).", "a step, with no result: 11,966 s on 16 vCPUs (AMD EPYC)."]}